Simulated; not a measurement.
{"formula": "Ni3Ga2Al2", "space_group": "R-3m", "property": "relaxed structure and formation energy", "method": {"name": "r²SCAN", "program": "dft", "known_error": "On alloys and other crystals with few anions or none in our tests, it missed measured formation enthalpies by 0.05 eV per atom and volumes by 1.5% on average. Its competing phases and elements may have used any of our builds. Put on one zero, their energies agreed within 0.13 meV per atom in nine of ten, but about one magnetic run in fifty ended in another state."}, "notes": ["A learned potential took the relaxation's first steps, and DFT finished it. No distortion of lower symmetry was looked for, except any that an order of spins or orbitals brings, so the crystal may be unstable against one.", "The hull is built from a list of measured and predicted phases of these elements, in the same method. Most of those were relaxed by a learned potential and then loosely by DFT, which in a few left the potential's cell as it was.", "In our tests the cohesive energies of 22 transition metals missed by 0.4 eV per atom on average, and a compound carries its elements' errors in proportion.", "The states at the Fermi level are averaged over about 0.1 eV.", "A label such as Ni1 counts that element's sites, in the structure's order.", "The formation energy is relative to ferromagnetic fcc Ni, α-Ga and fcc Al.", "Our list of phases has no other structure of this formula, so none was compared."], "structure": {"cell": {"a": 4.031, "c": 19.341}, "sites": [["Ni", "3a", 0, 0, 0], ["Ni", "6c", 0, 0, 0.2538], ["Ga", "6c", 0, 0, 0.1292], ["Al", "6c", 0, 0, 0.3793]], "relaxed_in": "r²SCAN", "before_relaxation": {"source": "a calculated one from the Alexandria database", "space_group": "R-3m", "cell": {"a": 4.077, "c": 19.577}, "sites": [["Ni", "3a", 0, 0, 0], ["Ni", "6c", 0, 0, 0.2539], ["Ga", "6c", 0, 0, 0.1293], ["Al", "6c", 0, 0, 0.3791]]}}, "values": {"formation_energy_eV_per_atom": -0.52, "energy_above_hull_meV_per_atom": 35, "cohesive_energy_eV_per_atom": 4.35, "band_gap_eV": 0.0, "states_at_fermi_level_per_eV_per_atom": 0.39, "unenhanced_sommerfeld_coefficient_mJ_per_K2_per_mol_of_atoms": 0.91, "density_g_per_cm3": 6.76, "volume_Å3_per_atom": 12.96, "magnetic_order": "none", "dimensions_of_bonding": 3, "is_polar": false, "nearest_neighbours_Å": {"Ni–Ga": 2.41, "Ni–Al": 2.42}, "neighbours": {"Ni1": "6 Al at 2.49 Å, 2 Ga at 2.50 Å and 6 Ni at 2.79 Å", "Ni2": "4 Ga (1 at 2.41 and 3 at 2.52 Å), 4 Al (3 at 2.42 and 1 at 2.43 Å) and 3 Ni at 2.79 Å", "Ga": "5 Ni (1 at 2.41, 1 at 2.50 and 3 at 2.52 Å), 3 Ga at 2.74 Å and 3 Al at 2.83 Å", "Al": "7 Ni (3 at 2.42, 1 at 2.43 and 3 at 2.49 Å) and 3 Ga at 2.83 Å"}, "shortest_distances_of_other_pairs_Å": {"Al–Al": 2.93}, "lowest_mixture_of_other_formulas": [{"formula": "Ni2Ga2Al", "space_group": "P-3m1", "share_of_atoms": 0.714, "formation_energy_eV_per_atom": -0.506, "structure_is_from": "OQMD"}, {"formula": "NiAl", "space_group": "Pm-3m", "share_of_atoms": 0.286, "formation_energy_eV_per_atom": -0.676, "structure_is_from": "the Materials Project"}], "energy_above_that_mixture_meV_per_atom": 35}, "notes_on_the_results": {"notes": ["The relaxed crystal is itself among the listed phases, one from Alexandria.", "No lower state came from starting with parallel or opposed spins."]}, "run_times": {"relaxation_and_ground_state": ["The learned potential PET-OMat, first guess at the structure, which DFT may not use (7 atoms): 10 s on 4 vCPUs (AMD EPYC).", "r²SCAN single point, 7 runs: from 8 s (7 atoms, 392 k-points, light settings) to 17 s (14 atoms, 196 k-points, spin-polarised, light settings) on 4 vCPUs (AMD EPYC), summing to 85 s.", "r²SCAN single point, 2 runs (14 atoms, 196 k-points, spin-polarised, light settings): 11 s each on 16 vCPUs (AMD EPYC).", "r²SCAN relaxation (7 atoms, 500 k-points, 5 steps): 18 s on 4 vCPUs (AMD EPYC).", "r²SCAN relaxation (7 atoms, 1,323 k-points, 4 steps): 10 s on 16 vCPUs (AMD EPYC).", "r²SCAN single point with band energies (7 atoms, 500 k-points, bands at 264 k-points): 17 s on 4 vCPUs (AMD EPYC).", "Together these used 17 vCPU-minutes."]}}